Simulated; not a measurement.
{"formula": "LaY2Cu4Ga2", "space_group": "C2/m", "property": "optical response and colour of a metal", "method": {"name": "r²SCAN", "program": "dft", "known_error": "In our tests on 21 metals, its reflectance near 633 nm missed the measured one by 4 percentage points in the median, but by 19 to 28 in copper, TiN and AuAl₂, and in an earlier test by 38 in VN."}, "notes": ["The spectrum is that of independent particles, without local fields or spin–orbit coupling. The free electrons' damping isn't calculated, but taken as 0.1 eV. The transitions between bands are smeared by 0.1 eV, and their lifetimes, which would smooth peaks and dips, are left out.", "A reflectance is a flat surface's at normal incidence, and the colour is that of its mirror reflection in daylight. They and ε are means over polarisations. The film is free-standing and has that mean ε, and the sunlight is AM1.5G. The sphere is far smaller than the wavelength, and a value for a range is a mean over photon energy.", "r²SCAN puts the filled d bands of Cu too high, so any transitions from them begin too low, in a true metal by some tenths of an eV. r²SCAN misplaces the f levels of La, so the transitions from or to them are unreliable.", "The lowest plasmon is taken as the first energy at which ε₁ rises through zero with an ε₂ under 2, or under 5 if that zero is sharp. The strongest peak of energy loss can lie far higher. Over 8 eV ε₁ often grazes zero, so the plasmon can be many eV wide, and another zero could have counted. Its energy hasn't been tested against measurement."], "values": {"unscreened_plasma_energy_of_free_electrons_eV": 3.64, "least_unscreened_plasma_energy_over_polarisations_eV": 2.87, "polarisation_of_plasmon_and_onset": "in the direction in which the crystal conducts best", "lowest_plasmon_eV": 12.92, "interband_onset_eV": null, "reflectance_percent": {"450 nm": 45, "550 nm": 61, "633 nm": 66, "650 nm": 67}, "permittivity_at_633_nm": {"ε1": -11, "ε2": 14}, "interband_ε2": {"0.5 eV": 69, "0.75 eV": 60, "1 eV": 41, "1.25 eV": 31, "1.5 eV": 26, "2 eV": 13, "3 eV": 6.6, "5 eV": 7.3}, "plasmonic_quality_−ε1/ε2_at_633_nm": 0.75, "colour_CIELAB": {"L*": 82, "a*": 0, "b*": 15, "C*": 15}, "sunlight_absorbed_by_an_opaque_piece_percent": 36, "daylight_through_a_10_nm_film_percent": 36, "width_of_hyperbolic_range_eV": 0.0, "absorption_of_a_small_sphere_in_water_um2_per_um3": {"400 to 700 nm": 27, "700 to 1350 nm": 4.5}, "mean_interband_ε2_from_800_to_2500_nm": 44}, "structure": {"cell": {"a": 10.276, "b": 4.168, "c": 8.305, "beta": 99.87}, "sites": [["La", "2a", 0, 0, 0], ["Y", "4i", 0.3762, 0, 0.6183], ["Cu", "4i", 0.084, 0, 0.6319], ["Cu", "4i", 0.27, 0, 0.9205], ["Ga", "4i", 0.3149, 0, 0.2335]], "relaxed_in": "r²SCAN", "starting_structure": "a calculated one from the Open Quantum Materials Database"}, "ground_state": {"method": "r²SCAN", "program": "dft", "energy_above_hull_meV_per_atom": 51, "magnetic_order": "none"}, "notes_on_the_results": {"notes": ["The free electrons' plasma energy is 3.64 eV (4.5 along b, 3.4 at 43° from c and 2.9 at 33° from a). The plasmon is given for light polarised in the direction in which the crystal conducts best. That polarisation's ε₁ first rises through zero at 3.08 eV, but with an ε₂ of 7.1 that is too damped to count as a plasmon. The lowest zero that is sharp, or has little loss, is the plasmon at 12.92 eV.", "Up to 8 eV, the mean ε₂ of the transitions between bands has a local peak of 9.1 at 4.4 eV. For light polarised in the direction in which the crystal conducts best, the ε₂ of the transitions between bands is already over 1 at 0.3 eV, the lowest energy that is looked at, so no onset is given. A clear window, in which it stays under 1 just above the plasmon, is looked for only where the plasmon lies under 5 eV.", "At 633 nm, depending on the polarisation, the reflectance runs from 61 to 69%, a contrast of 8 points.", "The absorption of a small sphere of it in water has no strong, clear peak between 0.5 and 5 eV, but rises to 70 μm² per μm³ by 5 eV. The sphere's plasmon needs ε₁ near −3.5 and a small ε₂.", "From 2.76 eV to 3.92 eV, ε₁ is negative for one polarisation and positive for another, and that is the widest of several such stretches. But to count as hyperbolic it has to be larger in size than ε₂ in both, and no such range is 0.05 eV wide. Within that stretch it comes nearest at 3.06 eV, where ε is −2.2 + 6.2i at 36° from c and 2.3 + 6.8i at 26° from a."]}, "run_times": {"this_property": ["r²SCAN single point with independent-particle optics (9 atoms, 432 k-points, 142 bands, k·p interpolation between the k-points): 51 s on 16 vCPUs (AMD EPYC)."]}}